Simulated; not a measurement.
{"formula": "La3Ni8Ag", "space_group": "R3m", "property": "relaxed structure and formation energy", "method": {"name": "r²SCAN", "program": "dft", "known_error": "On alloys and other crystals with few anions or none in our tests, it missed measured formation enthalpies by 0.05 eV per atom and volumes by 1.5% on average. Its competing phases and elements may have used any of our builds. Put on one zero, their energies agreed within 0.13 meV per atom in nine of ten, but about one magnetic run in fifty ended in another state."}, "notes": ["A learned potential took the relaxation's first steps, and DFT finished it. No distortion of lower symmetry was looked for, except any that an order of spins or orbitals brings, so the crystal may be unstable against one.", "The hull is built from a list of measured and predicted phases of these elements, in the same method. Most of those were relaxed by a learned potential and then loosely by DFT, which in a few left the potential's cell as it was.", "In our tests the cohesive energies of 22 transition metals missed by 0.4 eV per atom on average, and a compound carries its elements' errors in proportion.", "The states at the Fermi level are averaged over about 0.1 eV.", "A label such as La1 counts that element's sites, in the structure's order.", "The formation energy is relative to double hcp La, ferromagnetic fcc Ni and fcc Ag.", "Our list of phases has no other structure of this formula, so none was compared."], "structure": {"cell": {"a": 5.056, "c": 25.102}, "sites": [["La", "3a", 0, 0, 0], ["La", "3a", 0, 0, 0.1283], ["La", "3a", 0, 0, 0.5136], ["Ni", "3a", 0, 0, 0.3175], ["Ni", "3a", 0, 0, 0.8186], ["Ni", "9b", 0.1686, 0.8314, 0.3997], ["Ni", "9b", 0.1676, 0.8324, 0.903], ["Ag", "3a", 0, 0, 0.6339]], "relaxed_in": "r²SCAN", "before_relaxation": {"source": "a calculated one from the Alexandria database", "space_group": "R3m", "cell": {"a": 5.105, "c": 25.299}, "sites": [["La", "3a", 0, 0, 0], ["La", "3a", 0, 0, 0.1287], ["La", "3a", 0, 0, 0.5134], ["Ni", "3a", 0, 0, 0.3176], ["Ni", "3a", 0, 0, 0.8185], ["Ni", "9b", 0.1682, 0.8318, 0.4], ["Ni", "9b", 0.1676, 0.8324, 0.9026], ["Ag", "3a", 0, 0, 0.6339]]}}, "values": {"formation_energy_eV_per_atom": -0.226, "energy_above_hull_meV_per_atom": 40, "cohesive_energy_eV_per_atom": 4.55, "band_gap_eV": 0.0, "states_at_fermi_level_per_eV_per_atom": 0.55, "unenhanced_sommerfeld_coefficient_mJ_per_K2_per_mol_of_atoms": 1.3, "density_g_per_cm3": 8.91, "volume_Å3_per_atom": 15.43, "magnetic_order": "none", "dimensions_of_bonding": 3, "is_polar": true, "nearest_neighbours_Å": {"Ni–Ni": 2.5, "La–Ni": 2.84, "Ni–Ag": 2.88}, "neighbours": {"La1": "12 Ni (3 at 2.84, 3 at 2.95 and 6 at 3.03 Å), 3 Ag at 3.03 Å and 1 La at 3.22 Å", "La2": "12 Ni (6 at 2.97, 3 at 2.98 and 3 at 3.07 Å) and 4 La (3 at 3.20 and 1 at 3.22 Å)", "La3": "12 Ni (6 at 2.89, 3 at 3.00 and 3 at 3.22 Å), 1 Ag at 3.02 Å and 3 La at 3.20 Å", "Ni1": "6 Ni (3 at 2.50 and 3 at 2.54 Å), 3 La at 2.95 Å and 3 Ag at 2.95 Å [icosahedron]", "Ni2": "6 Ni (3 at 2.58 and 3 at 2.59 Å) and 6 La (3 at 2.98 and 3 at 3.00 Å) [icosahedron]", "Ni3": "6 Ni at 2.50 to 2.59 Å, 1 Ag at 2.88 Å and 5 La (2 at 2.97, 2 at 3.03 and 1 at 3.22 Å) [icosahedron]", "Ni4": "6 Ni at 2.50 to 2.58 Å, 4 La (1 at 2.84, 2 at 2.89 and 1 at 3.07 Å) and 2 Ag at 3.00 Å [icosahedron]", "Ag": "12 Ni (3 at 2.88, 3 at 2.95 and 6 at 3.00 Å) and 4 La (1 at 3.02 and 3 at 3.03 Å)"}, "lowest_mixture_of_other_formulas": [{"formula": "La2Ni7", "space_group": "P6_3/mmc", "share_of_atoms": 0.706, "formation_energy_eV_per_atom": -0.257, "structure_is_from": "the Materials Project"}, {"formula": "La7Ni16", "space_group": "I-42m", "share_of_atoms": 0.169, "formation_energy_eV_per_atom": -0.278, "structure_is_from": "the Materials Project"}, {"formula": "LaAg2", "space_group": "Imma", "share_of_atoms": 0.125, "formation_energy_eV_per_atom": -0.3, "structure_is_from": "the Materials Project"}], "energy_above_that_mixture_meV_per_atom": 40}, "notes_on_the_results": {"notes": ["No lower state came from starting with parallel or opposed spins. The relaxation ended with a net 0.12 μB in its cell of 12 atoms, which counts as only a trace, so the final run had no spin."]}, "run_times": {"relaxation_and_ground_state": ["The learned potential PET-OMat, first guess at the structure, which DFT may not use (12 atoms): 12 s on 4 vCPUs (AMD EPYC).", "r²SCAN single point, 9 runs (12 atoms): from 35 s (196 k-points, light settings) to 88 s (196 k-points, spin-polarised, light settings) on 4 vCPUs (Intel Xeon), summing to 10 min.", "r²SCAN single point, 3 runs (12 atoms, 196 k-points, spin-polarised, light settings): 16 to 37 s each on 16 vCPUs (AMD EPYC), summing to 75 s.", "r²SCAN relaxation, 2 runs (12 atoms, 242 k-points, spin-polarised, 5 steps): 27 to 40 s each on 16 vCPUs (AMD EPYC).", "r²SCAN single point with band energies (12 atoms, 256 k-points, bands at 150 k-points): 20 s on 16 vCPUs (AMD EPYC).", "Together these used 85 vCPU-minutes."]}}